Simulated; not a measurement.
{"formula": "RbLiN2H4S2O6", "space_group": "P-1", "property": "orbital make-up of the electronic states", "method": {"name": "r²SCAN, with Löwdin's projections of the states", "program": "our DFT code", "known_error": "In our tests on 61 crystals, our DFT code and VASP agreed within 0.05 eV on a centre and 1 point on a share nine times in ten, but another choice of orbitals often changes a share by 10 to 60% of itself, and typically moves a centre by 0.1 eV, or by 0.3 for an early metal's d and 0.7 for a metal's p."}, "notes": ["Our DFT code projects the states on free atoms' orbitals, made orthogonal by Löwdin's method, and our own script averages over energy, so counts and shares are approximate.", "A shell's centre is the mean energy of the middle 80% of its filled states, over all its element's atoms, and its marks are the means around their 10% and 90% points. Its count includes its share of the bonds, so a formally empty shell has one too.", "What a shell has below the lowest energy that is counted, as in the 2s bands of N, O and F, is left out, so its count can be short.", "Energies are from the valence-band top, and states are counted down to −12 eV, or −17 for Rb 4p. A shell may have gaps between its marks, so its centre is a mean and needn't be a level. Weight in a distant band can pull a mark far out, and the centre too.", "The shares of the highest filled and the lowest empty state are means over any states that are degenerate with them. Those within 0.3 eV can differ, since a flatter band nearby can outweigh that state.", "These states are calculated without spin–orbit coupling, which would split Rb 4p.", "The remaining notes are on the crystal's structure and ground state.", "The gap in r²SCAN is typically 20 to 30% too narrow, by our tests."], "caution": "Some of these results are doubtful; see the notes after them.", "values": {"filled_shells": {"Rb 4p": {"electrons_per_atom": 6.0, "centre_eV": -8.31, "lower_mark_eV": -8.5, "upper_mark_eV": -8.0}, "N 2p": {"electrons_per_atom": 4.3, "centre_eV": -4.08, "lower_mark_eV": -8.2, "upper_mark_eV": -0.2}, "H 1s": {"electrons_per_atom": 0.5, "centre_eV": -6.75, "lower_mark_eV": -9.3, "upper_mark_eV": -3.6}, "S 3p": {"electrons_per_atom": 1.3, "centre_eV": -6.24, "lower_mark_eV": -7.8, "upper_mark_eV": -4.0}, "O 2p": {"electrons_per_atom": 4.9, "centre_eV": -2.69, "lower_mark_eV": -6.4, "upper_mark_eV": -0.4}}, "shares_within_0.3_eV_of_the_valence_band_top_percent": {"O 2p": 63, "N 2p": 34, "the rest": 3}, "shares_within_0.3_eV_of_the_conduction_band_bottom_percent": {"H 1s": 12, "O 2p": 2, "N 2p": 1, "S 3p": 1, "the rest": 84}, "shares_of_the_highest_filled_state_percent": {"N 2p": 51, "O 2p": 46, "the rest": 3}, "shares_of_the_lowest_empty_state_percent": {"H 1s": 12, "O 2p": 1, "N 2p": 1, "S 3p": 1, "the rest": 85}}, "structure": {"cell": {"a": 7.811, "b": 9.785, "c": 10.816, "alpha": 108.94, "beta": 92.8, "gamma": 98.53}, "sites": [["Rb", "2i", 0.2204, 0.4049, 0.3417], ["Rb", "2i", 0.236, 0.396, 0.8562], ["Li", "2i", 0.1072, 0.7738, 0.9492], ["Li", "2i", 0.1196, 0.7896, 0.4579], ["N", "2i", 0.1607, 0.0686, 0.8427], ["N", "2i", 0.3829, 0.8397, 0.2226], ["N", "2i", 0.3936, 0.8287, 0.733], ["N", "2i", 0.4415, 0.2148, 0.5394], ["H", "2i", 0.0308, 0.0272, 0.827], ["H", "2i", 0.2274, -0.005, 0.7833], ["H", "2i", 0.3095, 0.921, 0.2505], ["H", "2i", 0.4519, 0.851, 0.1473], ["H", "2i", 0.4375, 0.324, 0.5752], ["H", "2i", 0.4683, 0.8439, 0.662], ["H", "2i", 0.4676, 0.8391, 0.8174], ["H", "2i", 0.5026, 0.817, 0.389], ["S", "2i", 0.2347, 0.1067, 0.998], ["S", "2i", 0.2405, 0.1214, 0.4921], ["S", "2i", 0.2581, 0.6768, 0.1735], ["S", "2i", 0.2705, 0.6651, 0.6754], ["O", "2i", 0.1242, 0.2123, 0.5697], ["O", "2i", 0.1371, 0.2182, 0.0717], ["O", "2i", 0.1359, 0.6605, 0.0599], ["O", "2i", 0.1636, 0.6722, 0.286], ["O", "2i", 0.1599, 0.6682, 0.5635], ["O", "2i", 0.17, 0.6543, 0.7837], ["O", "2i", 0.2089, 0.1009, 0.3522], ["O", "2i", 0.2041, 0.9754, 0.0365], ["O", "2i", 0.245, 0.9853, 0.5186], ["O", "2i", 0.3768, 0.5721, 0.1414], ["O", "2i", 0.3772, 0.5503, 0.6359], ["O", "2i", 0.4195, 0.164, 0.0058]], "relaxed_in": "r²SCAN", "starting_structure": "a measured one from the Crystallography Open Database"}, "ground_state": {"method": "r²SCAN", "program": "our DFT code", "energy_above_hull_meV_per_atom": 74, "magnetic_order": "none"}, "notes_on_the_results": {"notes": ["The highest energy at which Rb 4p holds most of the states is −8.08 eV, and the next band begins 0.85 eV above that.", "The rest of the states lies in shells that aren't named, such as most elements' outer s, or in no orbital, as between the atoms. At the conduction-band bottom it is so large that the named shells are a poor description. Most metals' empty p shells aren't projected on, so their neighbours' counts and shares take in part of that weight."]}, "run_times": {"this_property": ["Our DFT code, r²SCAN single point with density of states (64 atoms, 36 k-points, 288-point k-mesh for the density of states): 3.1 min on 16 vCPUs (AMD EPYC)."]}}